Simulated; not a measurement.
{"formula": "Zr8Ga4CN3", "space_group": "P-3m1", "property": "Bader charges", "method": {"name": "r²SCAN, with Bader's analysis of the density", "program": "our DFT code", "known_error": "In our tests on over 100 crystals, our DFT code's and VASP's mean charges of an element differed by 0.01 e in the median, and by about 0.3 e at most, in perchlorates, where our DFT code's match a calculation with all the electrons."}, "notes": ["Sites are numbered by element in the order of the structure's list, and are given only where an element's atoms differ by 0.05 e or more.", "A Bader charge is not an oxidation state: in a salt it's usually smaller, and in an alloy it also counts how the atoms share the space.", "Our own script averages the atoms' charges, and gives any maximum of the density on a bond between two like atoms of a non-metal or metalloid to those atoms.", "Electrons between the atoms, as in an electride, count as an atom's unless the density has a maximum there."], "structure": {"cell": {"a": 3.285, "c": 27.959}, "sites": [["Zr", "2d", "1/3", "2/3", 0.0456], ["Zr", "2d", "1/3", "2/3", 0.2067], ["Zr", "2d", "1/3", "2/3", 0.5451], ["Zr", "2d", "1/3", "2/3", 0.7035], ["Ga", "2d", "1/3", "2/3", 0.3757], ["Ga", "2d", "1/3", "2/3", 0.8733], ["C", "1a", 0, 0, 0], ["N", "1b", 0, 0, 0.5], ["N", "2c", 0, 0, 0.2511]], "relaxed_in": "r²SCAN", "starting_structure": "a calculated one, made by putting other elements into a structure from the Materials Project or the Crystallography Open Database and relaxing it with the learned potential PET-OMat"}, "values": {"mean_charges_e": {"Zr": 1.58, "Ga": -1.13, "C": -2.18, "N": -1.97}, "charges_of_unlike_sites_e": {"Zr1": 1.63, "Zr2": 1.57, "Zr3": 1.56, "Zr4": 1.55}, "mean_basin_volumes_Å3": {"Zr": 14.1, "Ga": 24.0, "C": 14.2, "N": 12.6}}, "ground_state": {"method": "r²SCAN", "program": "our DFT code", "energy_above_hull_meV_per_atom": 75, "magnetic_order": "none"}, "run_times": {"this_property": ["Our DFT code, r²SCAN single point with Bader charges (16 atoms, 441 k-points): 12 s on 16 vCPUs (AMD EPYC)."]}}